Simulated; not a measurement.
{"formula": "C10H14N2NiO6", "space_group": "P2_1", "property": "Bader charges", "method": {"name": "r²SCAN+rVV10, with Bader's analysis of the density", "program": "our DFT code", "known_error": "In our tests on over 100 crystals, our DFT code's and VASP's mean charges of an element differed by 0.01 e in the median, and by about 0.3 e at most, in perchlorates, where our DFT code's match a calculation with all the electrons."}, "notes": ["Sites are numbered by element in the order of the structure's list, and are given only where an element's atoms differ by 0.05 e or more.", "A Bader charge is not an oxidation state: in a salt it's usually smaller, and in an alloy it also counts how the atoms share the space.", "Our own script averages the atoms' charges, and gives any maximum of the density on a bond between two like atoms of a non-metal or metalloid to those atoms.", "The remaining notes are on the crystal's structure and ground state.", "Without a U, the gap in r²SCAN+rVV10 of a compound with moments on an open d shell can be several times too narrow.", "r²SCAN+rVV10 can choose the wrong magnetic order, or give one to a crystal that really has none."], "structure": {"cell": {"a": 5.913, "b": 11.79, "c": 9.178, "beta": 96.79}, "sites": [["N", "2a", 0.0263, 0, 0.1958], ["N", "2a", 0.0669, 0.032, 0.7519], ["H", "2a", 0.0449, 0.6649, 0.7429], ["H", "2a", 0.0603, 0.2762, 0.7388], ["H", "2a", 0.1365, 0.4724, 0.7973], ["H", "2a", 0.1892, 0.723, 0.2014], ["H", "2a", 0.2462, 0.1313, 0.2742], ["H", "2a", 0.2406, 0.4519, 0.3028], ["H", "2a", 0.248, 0.4837, 0.5713], ["H", "2a", 0.2413, 0.8998, 0.3478], ["H", "2a", 0.3178, 0.6473, -0.0122], ["H", "2a", 0.3773, 0.1135, 0.7861], ["H", "2a", 0.3993, 0.1515, 0.5225], ["H", "2a", 0.3844, 0.8234, 0.8987], ["H", "2a", 0.4278, 0.2322, 0.098], ["H", "2a", 0.4024, 0.5258, 0.03], ["Ni", "2a", 0.0392, 0.0242, 0.9711], ["C", "2a", 0.0641, 0.2828, 0.9666], ["C", "2a", 0.0664, 0.7923, 0.1861], ["C", "2a", 0.0747, 0.0731, 0.4527], ["C", "2a", 0.079, 0.0985, 0.2921], ["C", "2a", 0.1033, 0.4963, 0.347], ["C", "2a", 0.1063, 0.5151, 0.4962], ["C", "2a", 0.184, 0.9046, 0.23], ["C", "2a", 0.243, 0.0856, 0.7034], ["C", "2a", 0.2532, 0.1071, 0.5559], ["C", "2a", 0.3971, 0.9202, 0.1526], ["O", "2a", 0.0885, 0.3652, 0.0535], ["O", "2a", 0.1581, 0.188, 0.001], ["O", "2a", 0.2909, 0.5833, 0.0538], ["O", "2a", 0.3636, 0.962, 0.0222], ["O", "2a", 0.4096, 0.7453, 0.871], ["O", "2a", 0.416, 0.39, 0.7851]], "relaxed_in": "r²SCAN+rVV10", "starting_structure": "a measured one from the Crystallography Open Database"}, "values": {"mean_charges_e": {"N": -1.22, "H": 0.26, "Ni": 1.32, "C": 0.5, "O": -1.26}, "charges_of_unlike_sites_e": {"N1": -1.12, "N2": -1.32, "H1": 0.09, "H2": 0.07, "H3": 0.45, "H4": 0.08, "H5": 0.05, "H6": 0.1, "H7": 0.1, "H8": 0.03, "H9": 0.63, "H10": 0.12, "H11": 0.07, "H12": 0.61, "H13": 0.62, "H14": 0.64, "C1": 1.71, "C2": -0.03, "C3": -0.03, "C4": 0.34, "C5": 0.53, "C6": -0.04, "C7": 0.33, "C8": 0.53, "C9": -0.03, "C10": 1.71}, "mean_basin_volumes_Å3": {"N": 11.2, "H": 4.8, "Ni": 8.7, "C": 8.6, "O": 16.3}}, "ground_state": {"method": "r²SCAN+rVV10", "program": "our DFT code", "energy_above_hull_meV_per_atom": 136, "magnetic_order": "antiferromagnetic"}, "notes_on_the_results": {"notes": ["The basins leave out 11% of the cell, where the density is under 0.001 electrons per bohr³."]}, "run_times": {"this_property": ["Our DFT code, r²SCAN+rVV10 single point with Bader charges (66 atoms, 60 k-points, spin-polarised): 4.4 min on 16 vCPUs (AMD EPYC)."]}}